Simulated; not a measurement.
{"material": "amorphous SiO₂/largely crystalline HfO₂ with an oxide layer of 75% Na and 25% Mo", "family": "dipole layers between amorphous silica and largely crystalline hafnia", "design": {"dopant": "Na", "codopant": "Mo", "share": 25}, "added_cations_1e14_per_cm2": {"Mo": 1.81, "Na": 5.44}, "method": "Learned potentials made this structure. NEP89 quenched the two films, and PET-MAD relaxed them, and then, with every mass set to 25 u, melted the middle of the stack at 5000 K, held it at 3200 K for 4.5 ps, cooled it to 1400 K in 9 ps and then to 100 K, and relaxed it. r²SCAN at 500 eV (PAW, Γ point, dipole correction) then relaxed it for up to 12 steps, towards 0.12 eV/Å. Atoms tagged 0 stayed where the potentials put them, and those tagged 2 moved as one body. The undoped stacks' and crystalline oxides' values were calculated beforehand in the DFT code, with the same PAW files. A threshold shift is the vacuum step of a blank, which is the same stack with a layer of HfO₂, less this stack's.", "check_against_measurements": "This method missed its check: for six elements, differences between mean shifts were 0.32 V off, where 0.25 was allowed and predicting no change gives 0.44. That supports a large change's direction, and not its size. The other quantities are unchecked. No measured shift was compared for Mo. No measured shift was compared for Na.", "limits": "There is no silicon channel, gate metal or fixed charge, and the layer was put at the interface by hand. The potentials have no explicit long-range electrostatics. PET-MAD's energies favour large dipoles more than r²SCAN's do, so it probably exaggerates differences between layers. The slab's free faces can set its gap. The melt's height is fixed by an assumed volume for each oxide, which the added thickness mostly repeats.", "note": "This is one small glass. Its step scatters from glass to glass by 0.6 to 1.2 V, depending on the layer, so only the mean of many is a prediction. A state's shares are as the DFT code divides it among the atoms, and another division would give other shares.", "zero_of_the_shifts": "The blank only adds HfO₂ to HfO₂, which should shift nothing, yet its vacuum step lies 0.26 ± 0.05 V from that of the stack with no layer, for an unknown cause. So the zero of these shifts is unsure by about that much, and those from the blank were mostly more negative than the measured ones.", "threshold_shift_of_all_cells_V": {"mean": -1.388, "standard_error": 0.07, "cells": 127, "mean_from_the_stack_with_no_layer": -1.122}, "r2SCAN": {"vacuum_step_hafnia_less_silica_eV": -0.942, "slab_gap_eV": 1.739, "highest_filled_state_shares": {"O": 0.94, "Si": 0.05, "Hf": 0.0, "Mo": 0.0, "Na": 0.01}, "lowest_empty_state_shares": {"O": 0.38, "Si": 0.01, "Hf": 0.03, "Mo": 0.58, "Na": 0.0}, "threshold_shift_V": -0.646, "largest_force_left_eV_per_angstrom": 0.093, "dopants": {"Mo": {"effective_coordination_number": 3.97, "oxygen_bond_angstrom": 1.803, "share_of_its_oxygens_on_Si": 0.11, "share_of_its_oxygens_on_Hf": 0.67}, "Na": {"effective_coordination_number": 4.1, "oxygen_bond_angstrom": 2.399, "share_of_its_oxygens_on_Si": 0.46, "share_of_its_oxygens_on_Hf": 0.58}}, "Si_O_Si_bridges": 43, "oxygens_on_one_Si": 9, "O_O_bonds": 0}, "structure_from_the_learned_potentials": {"cell_angstrom": [10.5, 10.5, 29.0], "elements": "O Si O O Si O O O O O O O Si Si O O Si Si O O Si O O O O O O Si Si O Si Si O Si Si Si O Si O O O Si Si O O O O O Si Si O O Si Si O O O O O O Si O O O O Si O O O O Si O O O O Hf O O Hf O O O O O O O Hf O O O O O O Hf O O O O Hf O O O Hf Hf O O Hf Hf O O O O O O O O Hf O Hf O Hf Hf O Hf O Hf O Hf O Hf Hf O Hf O O Hf O Hf Hf O O Hf O Hf Mo O O Mo Na Na O Na O Na Na O O O Na O O", "tags": "11101010001001110000010010011111101100010101111100010010000101001011001012222211221111222121212211221211112221111112122212222121211121212221121111111111111111111", "positions_angstrom": [[9.993, 8.498, 10.046], [0.728, 8.756, 11.071], [9.107, 1.225, 10.41], [10.174, 3.996, 5.417], [10.435, 0.642, 14.511], [6.128, 1.006, 5.895], [4.041, 2.456, 10.001], [4.032, 7.667, 8.518], [0.287, 7.834, 7.733], [8.171, 8.088, 8.083], [6.39, 0.901, 10.598], [9.475, 1.37, 5.808], [5.433, 10.312, 6.79], [3.59, 3.934, 9.757], [0.821, 10.35, 11.352], [9.901, 6.298, 14.438], [9.619, 8.668, 8.483], [2.504, 10.096, 7.051], [2.319, 4.42, 5.796], [2.261, 8.677, 6.249], [0.765, 8.012, 6.189], [6.928, 7.027, 10.12], [1.303, 0.606, 6.678], [10.314, 9.224, 5.578], [8.532, 6.914, 12.203], [5.412, 8.695, 6.472], [7.575, 3.194, 5.719], [3.862, 4.19, 14.117], [5.63, 10.121, 11.445], [4.575, 5.017, 10.622], [7.071, 7.371, 11.679], [10.241, 1.159, 11.473], [10.086, 4.138, 10.004], [4.936, 7.294, 7.214], [4.882, 5.235, 12.186], [0.73, 4.051, 11.11], [6.409, 2.52, 8.022], [6.594, 1.3, 9.083], [6.242, 6.45, 7.662], [2.157, 4.395, 10.473], [8.523, 5.543, 8.641], [9.982, 6.53, 12.854], [10.264, 0.127, 6.462], [1.173, 10.0, 14.521], [2.536, 3.271, 14.046], [4.878, 0.231, 12.676], [5.916, 6.461, 12.38], [6.744, 8.96, 11.861], [9.132, 2.937, 6.126], [0.816, 5.0, 6.05], [6.099, 10.469, 8.272], [2.226, 8.22, 10.597], [6.217, 2.586, 6.396], [9.75, 4.507, 8.515], [5.079, 3.804, 13.042], [9.269, 3.171, 7.73], [0.504, 5.069, 7.648], [4.152, 6.164, 6.338], [0.719, 6.55, 5.485], [4.569, 9.394, 10.414], [3.755, 4.588, 6.568], [4.221, 3.998, 15.698], [2.544, 9.824, 8.643], [3.454, 4.271, 8.132], [0.472, 7.797, 12.389], [7.463, 6.754, 8.654], [3.646, 5.64, 13.288], [9.842, 1.018, 13.07], [3.888, 0.28, 6.648], [4.923, 3.544, 6.07], [3.376, 8.759, 9.546], [9.679, 10.195, 7.925], [8.933, 9.663, 17.855], [2.763, 2.452, 21.563], [0.038, 2.444, 21.757], [4.168, 7.694, 22.053], [2.796, 0.695, 23.514], [8.047, 0.696, 23.514], [10.303, 4.084, 17.93], [3.95, 0.825, 19.85], [0.031, 5.94, 21.762], [8.041, 4.195, 23.528], [3.607, 9.742, 17.738], [6.662, 4.439, 19.315], [9.144, 10.486, 15.247], [3.955, 4.072, 19.858], [9.414, 4.191, 22.053], [2.792, 4.192, 23.523], [0.357, 0.689, 23.572], [1.151, 2.259, 17.865], [2.755, 5.938, 21.566], [3.342, 0.847, 15.648], [8.005, 5.938, 21.567], [8.032, 6.072, 19.361], [8.014, 2.454, 21.567], [0.038, 9.439, 21.754], [6.62, 0.463, 19.398], [0.597, 1.865, 15.326], [1.505, 2.443, 23.145], [8.044, 7.692, 23.518], [1.41, 4.368, 19.294], [5.603, 7.698, 23.583], [7.887, 9.373, 16.212], [10.356, 0.701, 18.329], [9.343, 5.902, 17.878], [9.14, 4.132, 19.853], [4.168, 4.195, 22.052], [6.756, 2.446, 23.15], [5.284, 9.443, 21.761], [9.108, 2.337, 17.997], [9.15, 0.663, 19.956], [3.918, 5.824, 17.889], [3.89, 7.753, 19.98], [3.696, 2.523, 17.758], [6.877, 7.717, 18.805], [0.353, 7.692, 23.578], [5.13, 4.235, 17.904], [5.607, 0.695, 23.575], [9.419, 7.69, 22.05], [5.6, 4.195, 23.582], [7.852, 9.294, 19.544], [4.173, 0.697, 22.049], [2.792, 7.691, 23.52], [6.751, 5.944, 23.153], [5.289, 2.447, 21.76], [7.681, 2.552, 19.402], [5.281, 5.946, 21.766], [2.551, 9.253, 19.427], [2.762, 9.442, 21.564], [2.292, 2.879, 16.095], [2.711, 6.005, 19.428], [6.624, 5.283, 16.805], [1.504, 9.439, 23.145], [1.06, 9.819, 17.191], [8.014, 9.442, 21.566], [2.523, 2.484, 19.47], [0.35, 4.19, 23.579], [9.424, 0.691, 22.048], [6.754, 9.443, 23.147], [1.256, 4.495, 16.504], [6.151, 10.204, 16.597], [1.5, 5.939, 23.149], [1.377, 0.501, 19.632], [5.122, 0.763, 18.104], [2.402, 9.855, 15.968], [7.828, 7.491, 15.738], [0.22, 5.14, 12.251], [8.025, 5.554, 15.654], [5.002, 7.738, 17.484], [5.466, 1.242, 14.486], [9.13, 7.722, 20.022], [0.093, 3.934, 14.271], [9.118, 4.181, 16.053], [0.638, 6.867, 16.539], [3.132, 1.595, 11.869], [1.589, 7.594, 18.88], [7.39, 5.034, 14.186], [3.028, 8.317, 15.487], [2.765, 7.716, 13.167], [6.246, 2.434, 17.856], [0.757, 2.502, 11.618]]}, "structure_after_r2SCAN": {"cell_angstrom": [10.5, 10.5, 29.0], "elements": "O Si O O Si O O O O O O O Si Si O O Si Si O O Si O O O O O O Si Si O Si Si O Si Si Si O Si O O O Si Si O O O O O Si Si O O Si Si O O O O O O Si O O O O Si O O O O Si O O O O Hf O O Hf O O O O O O O Hf O O O O O O Hf O O O O Hf O O O Hf Hf O O Hf Hf O O O O O O O O Hf O Hf O Hf Hf O Hf O Hf O Hf O Hf Hf O Hf O O Hf O Hf Hf O O Hf O Hf Mo O O Mo Na Na O Na O Na Na O O O Na O O", "tags": "11101010001001110000010010011111101100010101111100010010000101001011001012222211221111222121212211221211112221111112122212222121211121212221121111111111111111111", "positions_angstrom": [[9.904, 8.413, 10.04], [0.628, 8.78, 11.031], [8.81, 1.308, 10.106], [10.174, 3.996, 5.417], [10.173, 0.642, 14.161], [6.128, 1.006, 5.895], [3.898, 2.413, 9.998], [4.032, 7.667, 8.518], [0.287, 7.834, 7.733], [8.171, 8.088, 8.083], [6.238, 0.915, 10.586], [9.475, 1.37, 5.808], [5.433, 10.312, 6.79], [3.522, 3.901, 9.741], [0.588, 10.404, 11.109], [9.738, 6.31, 14.382], [9.619, 8.668, 8.483], [2.504, 10.096, 7.051], [2.319, 4.42, 5.796], [2.261, 8.677, 6.249], [0.765, 8.012, 6.189], [6.882, 7.054, 10.094], [1.303, 0.606, 6.678], [10.314, 9.224, 5.578], [8.447, 6.95, 12.169], [5.412, 8.695, 6.472], [7.575, 3.194, 5.719], [3.715, 4.153, 13.897], [5.539, 10.154, 11.452], [4.53, 5.015, 10.524], [6.994, 7.42, 11.644], [9.946, 1.177, 11.206], [10.033, 4.185, 10.01], [4.936, 7.294, 7.214], [4.83, 5.253, 12.082], [0.654, 4.053, 11.117], [6.409, 2.52, 8.022], [6.594, 1.3, 9.083], [6.242, 6.45, 7.662], [2.099, 4.351, 10.504], [8.523, 5.543, 8.641], [9.896, 6.572, 12.814], [10.264, 0.127, 6.462], [0.926, 10.031, 14.148], [2.398, 3.247, 13.722], [4.774, 0.218, 12.697], [5.796, 6.529, 12.305], [6.692, 9.007, 11.854], [9.132, 2.937, 6.126], [0.816, 5.0, 6.05], [6.099, 10.469, 8.272], [2.142, 8.258, 10.583], [6.217, 2.586, 6.396], [9.75, 4.507, 8.515], [5.011, 3.807, 12.906], [9.269, 3.171, 7.73], [0.504, 5.069, 7.648], [4.152, 6.164, 6.338], [0.719, 6.55, 5.485], [4.502, 9.344, 10.459], [3.755, 4.588, 6.568], [4.033, 3.874, 15.464], [2.544, 9.824, 8.643], [3.454, 4.271, 8.132], [0.385, 7.846, 12.369], [7.463, 6.754, 8.654], [3.55, 5.629, 13.135], [9.437, 0.901, 12.747], [3.888, 0.28, 6.648], [4.923, 3.544, 6.07], [3.341, 8.743, 9.539], [9.679, 10.195, 7.925], [8.578, 9.482, 17.48], [2.435, 2.288, 21.175], [-0.291, 2.279, 21.37], [3.839, 7.529, 21.665], [2.467, 0.53, 23.126], [7.719, 0.531, 23.127], [9.988, 3.919, 17.581], [3.624, 0.643, 19.48], [-0.297, 5.776, 21.374], [7.713, 4.03, 23.141], [3.309, 9.6, 17.358], [6.35, 4.225, 19.047], [8.958, 10.534, 15.045], [3.643, 3.926, 19.494], [9.086, 4.026, 21.666], [2.463, 4.028, 23.136], [0.028, 0.524, 23.185], [0.818, 2.099, 17.462], [2.426, 5.773, 21.178], [3.064, 0.799, 15.348], [7.676, 5.774, 21.18], [7.665, 5.906, 18.974], [7.686, 2.29, 21.18], [-0.29, 9.274, 21.366], [6.305, 0.329, 19.023], [0.366, 1.908, 14.856], [1.177, 2.278, 22.758], [7.716, 7.527, 23.131], [1.111, 4.187, 18.945], [5.274, 7.534, 23.195], [7.598, 9.344, 15.79], [10.022, 0.518, 17.92], [9.023, 5.776, 17.5], [8.845, 3.967, 19.452], [3.839, 4.03, 21.665], [6.428, 2.282, 22.762], [4.956, 9.278, 21.374], [8.79, 2.155, 17.604], [8.836, 0.503, 19.563], [3.631, 5.694, 17.534], [3.557, 7.594, 19.601], [3.378, 2.388, 17.442], [6.478, 7.537, 18.529], [0.024, 7.527, 23.19], [4.819, 4.088, 17.651], [5.279, 0.53, 23.188], [9.091, 7.525, 21.662], [5.272, 4.03, 23.194], [7.497, 9.107, 19.166], [3.845, 0.532, 21.662], [2.464, 7.527, 23.133], [6.423, 5.779, 22.766], [4.96, 2.283, 21.372], [7.373, 2.347, 19.021], [4.952, 5.782, 21.379], [2.256, 9.102, 19.046], [2.434, 9.277, 21.177], [2.03, 2.796, 15.761], [2.396, 5.863, 19.046], [6.411, 5.234, 16.648], [1.176, 9.274, 22.758], [0.765, 9.665, 16.772], [7.686, 9.277, 21.178], [2.166, 2.312, 19.099], [0.022, 4.026, 23.192], [9.096, 0.526, 21.66], [6.426, 9.279, 22.76], [0.999, 4.397, 16.205], [5.864, 10.103, 16.255], [1.172, 5.774, 22.762], [1.052, 0.338, 19.221], [4.795, 0.63, 17.738], [2.146, 9.779, 15.587], [7.533, 7.443, 15.474], [0.154, 5.19, 12.219], [7.801, 5.502, 15.484], [4.738, 7.569, 16.944], [5.338, 1.526, 14.345], [8.785, 7.55, 19.626], [-0.171, 3.967, 14.102], [8.824, 4.028, 15.75], [0.3, 6.898, 16.4], [2.937, 1.533, 11.821], [1.272, 7.446, 18.496], [7.188, 5.056, 13.985], [2.851, 8.293, 15.062], [2.85, 7.73, 12.854], [5.933, 2.297, 17.464], [0.486, 2.478, 11.532]]}, "run_times": ["melt and quench of 2 cells with the learned potential PET-MAD, 64 runs (161 atoms): 1,928 to 7,036 s each on 4 vCPUs (AMD EPYC, Intel Xeon).", "r²SCAN relaxation, 127 runs (161 atoms): 103 to 718 s each on 16 vCPUs (AMD EPYC, Intel Xeon).", "HSE06 single point, 4 runs (161 atoms): 745 to 790 s each on 16 vCPUs (AMD EPYC, Intel Xeon)."]}